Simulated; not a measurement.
{"formula": "Pd5Sn7", "space_group": "C2", "property": "relaxed structure and formation energy", "method": {"name": "r²SCAN", "program": "dft", "known_error": "On alloys and other crystals with few anions or none in our tests, it missed measured formation enthalpies by 0.05 eV per atom and volumes by 1.5% on average. Its competing phases and elements may have used any of our builds. Put on one zero, their energies agreed within 0.13 meV per atom in nine of ten, but about one magnetic run in fifty ended in another state."}, "notes": ["A learned potential took the relaxation's first steps, and DFT finished it. No distortion of lower symmetry was looked for, except any that an order of spins or orbitals brings, so the crystal may be unstable against one.", "The values with spin–orbit coupling rest on a further run, with no atom moved. All the others leave it out.", "The hull is built from a list of measured and predicted phases of these elements, in the same method. Most of those were relaxed by a learned potential and then loosely by DFT, which in a few left the potential's cell as it was.", "In our tests the cohesive energies of 22 transition metals missed by 0.4 eV per atom on average, and a compound carries its elements' errors in proportion.", "The states at the Fermi level are averaged over about 0.1 eV.", "A label such as Pd1 counts that element's sites, in the structure's order.", "The formation energy is relative to fcc Pd (ferromagnetic in r²SCAN, unlike the real metal; the moments lower that metal by about 10 meV per Pd atom) and grey Sn.", "Our list of phases has no other structure of this formula, so none was compared.", "The relaxed crystal is itself among the listed phases, one from the Materials Project.", "r²SCAN puts grey tin, the reference for Sn, about 0.1 eV per atom too far below white tin, the metal (against the real difference in Mehl et al., arXiv:2010.07168). So a metal's formation energy can be about 0.1 eV too high for each Sn atom, as our fit to measured intermetallics also finds, with a wide scatter. That changes its energy above the hull only where elemental Sn is a competing phase."], "structure": {"cell": {"a": 13.134, "b": 4.364, "c": 9.601, "beta": 111.33}, "sites": [["Pd", "2a", 0, 0, 0], ["Pd", "4c", 0.1167, 0.0242, 0.3194], ["Pd", "4c", 0.1289, 0.0114, 0.8057], ["Sn", "2b", 0, 0.8577, 0.5], ["Sn", "4c", 0.0066, 0.5096, 0.8246], ["Sn", "4c", 0.2295, 0.0132, 0.1189], ["Sn", "4c", 0.2463, 0.0279, 0.6198]], "relaxed_in": "r²SCAN", "before_relaxation": {"source": "a calculated one from the Materials Project", "space_group": "C2", "cell": {"a": 13.148, "b": 4.364, "c": 9.627, "beta": 111.42}, "sites": [["Pd", "2a", 0, 0, 0], ["Pd", "4c", 0.1166, 0.0241, 0.3195], ["Pd", "4c", 0.1295, 0.0118, 0.8056], ["Sn", "2b", 0, 0.853, 0.5], ["Sn", "4c", 0.0069, 0.5097, 0.824], ["Sn", "4c", 0.229, 0.0139, 0.1185], ["Sn", "4c", 0.2459, 0.028, 0.6195]]}}, "values": {"formation_energy_eV_per_atom": -0.378, "energy_above_hull_meV_per_atom": 43, "cohesive_energy_eV_per_atom": 3.99, "band_gap_eV": 0.0, "states_at_fermi_level_per_eV_per_atom": 0.33, "unenhanced_sommerfeld_coefficient_mJ_per_K2_per_mol_of_atoms": 0.78, "density_g_per_cm3": 8.83, "volume_Å3_per_atom": 21.36, "magnetic_order": "none", "formation_energy_with_spin_orbit_eV_per_atom": -0.371, "band_gap_with_spin_orbit_eV": 0.0, "states_at_fermi_level_with_spin_orbit_per_eV_per_atom": 0.33, "dimensions_of_bonding": 3, "is_polar": true, "nearest_neighbours_Å": {"Pd–Sn": 2.72}, "neighbours": {"Pd1": "6 Sn (2 at 2.74 and 4 at 2.81 Å) and 4 Pd (2 at 2.89 and 2 at 2.94 Å)", "Pd2 and Pd3": "7 Sn at 2.72 to 2.88 Å and 2 Pd at 2.89 to 3.01 Å", "Sn1": "4 Pd (2 at 2.80 and 2 at 2.88 Å) and 4 Sn (2 at 3.10 and 2 at 3.44 Å)", "Sn2": "6 Pd at 2.72 to 2.82 Å and 4 Sn (1 at 3.27, 1 at 3.31 and 2 at 3.44 Å)", "Sn3": "5 Pd at 2.78 to 2.82 Å and 5 Sn at 3.21 to 3.34 Å", "Sn4": "4 Pd (1 at 2.74, 1 at 2.75 and 2 at 2.77 Å) and 6 Sn at 3.10 to 3.30 Å"}, "lowest_mixture_of_other_formulas": [{"formula": "PdSn2", "space_group": "Fm-3m", "share_of_atoms": 0.5, "formation_energy_eV_per_atom": -0.338, "structure_is_by_analogy": true}, {"formula": "PdSn", "space_group": "Pnma", "share_of_atoms": 0.5, "formation_energy_eV_per_atom": -0.503, "structure_is_from": "the Materials Project"}], "energy_above_that_mixture_meV_per_atom": 43}, "notes_on_the_results": {"notes": ["The PdSn₂ in the mixture lies 7 meV per atom below a measured form, which is in space group I4_1/acd (COD 1536200).", "No lower state came from starting with parallel spins."]}, "run_times": {"relaxation_and_ground_state": ["The learned potential PET-MAD, first guess at the structure, which DFT may not use (12 atoms): 17 s on 4 vCPUs (AMD EPYC).", "r²SCAN single point, 2 runs (12 atoms): 26 s (120 k-points, light settings) and 36 s (36 k-points, spin-polarised) on 4 vCPUs (Intel Xeon).", "r²SCAN single point, 3 runs (12 atoms): from 22 s (120 k-points, spin-polarised, light settings) to 51 s (400 k-points) on 16 vCPUs (Intel Xeon), summing to 1.8 min.", "r²SCAN relaxation, 2 runs (12 atoms): 33 s (180 k-points, 5 steps) and 69 s (400 k-points, 4 steps) on 16 vCPUs (Intel Xeon).", "r²SCAN single point with band energies (12 atoms, 180 k-points, bands at 290 k-points): 57 s on 16 vCPUs (Intel Xeon).", "r²SCAN single point with density of states (12 atoms, 100 k-points, 800-point k-mesh for the density of states): 30 s on 16 vCPUs (Intel Xeon).", "r²SCAN+SOC single point with density of states (12 atoms, 100 k-points, 800-point k-mesh for the density of states): 2.4 min on 16 vCPUs (Intel Xeon).", "Together these used 2.0 vCPU-hours."]}}